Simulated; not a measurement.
{"formula": "LaIr3P2", "space_group": "C2/m", "property": "plasma frequency and Fermi velocity", "method": {"name": "r²SCAN", "program": "The DFT code and BoltzTraP2 26.3.1", "known_error": "In our tests on 28 metals, its plasma frequencies missed the measured ones by 13% in the median and were mostly too high, most of all in the magnets Fe and FeSn, at 1.7 and 2.6 times the measured."}, "notes": ["BoltzTraP2 interpolated the bands from 257 irreducible k-points. The sums over the Fermi surface are at 300 K, without spin–orbit coupling. The plasma frequency is Drude's, unscreened. All electrons are taken to have one mean free path λ, which isn't calculated. Correlations that make electrons heavier are left out."], "values": {"plasma_frequency_eV": 2.11, "rms_fermi_velocity_1e5_m_per_s": 3.59, "resistivity_times_mean_free_path_1e-16_ohm_m2": 41.8, "lowest_plasma_frequency_eV": 1.5, "highest_plasma_frequency_eV": 2.56, "resistivity_times_mean_free_path_along_best_axis_1e-16_ohm_m2": 27.4, "resistivity_times_mean_free_path_along_worst_axis_1e-16_ohm_m2": 78.4}, "structure": {"cell": {"a": 16.052, "b": 3.949, "c": 9.805, "beta": 107.58}, "sites": [["La", "2a", 0, 0, 0], ["La", "4i", 0.1514, 0, 0.692], ["Ir", "2d", 0, 0.5, 0.5], ["Ir", "4i", 0.0475, 0, 0.3276], ["Ir", "4i", 0.2271, 0, 0.3972], ["Ir", "4i", 0.3263, 0, 0.0526], ["Ir", "4i", 0.364, 0, 0.7878], ["P", "4i", 0.2033, 0, 0.1356], ["P", "4i", 0.3641, 0, 0.5518], ["P", "4i", 0.4645, 0, 0.2256]], "relaxed_in": "r²SCAN", "starting_structure": "a calculated one from the Alexandria database"}, "ground_state": {"method": "r²SCAN", "program": "dft", "energy_above_hull_meV_per_atom": 38, "magnetic_order": "none"}, "notes_on_the_results": {"notes": ["The plasma frequency is 2.56 eV along b, 2.14 at 8° from a and 1.50 at 8° from the normal to the ab plane, with a root mean square of 2.11. On their own k-mesh, these sums have 0.22 states per eV and atom at the Fermi level.", "The resistivity times λ is 27.4 × 10⁻¹⁶ Ω m² along b, 44.5 at 8° from the normal to the bc plane and 78.4 at 8° from c, with a harmonic mean of 41.8."]}, "run_times": {"this_property": ["r²SCAN single point with band energies, 3 runs (18 atoms, 180 k-points): from 19 s (bands at 82 k-points) to 53 s (bands at 320 k-points) on 16 vCPUs (AMD EPYC), summing to 2.0 min.", "BoltzTraP2, band interpolation and Boltzmann transport, 2 runs (18 atoms, 6 bands): 3 s (82 irreducible k-points) and 3 s (257 irreducible k-points) on 4 vCPUs (AMD EPYC).", "Together these used 33 vCPU-minutes."]}}